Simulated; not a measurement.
{"formula": "CoV5O12", "space_group": "P1", "property": "lattice thermal conductivity", "of": {"temperature_K": 300}, "method": {"name": "the phonons' Boltzmann equation with three-phonon, four-phonon and isotope scattering but none by spins, and wave-like tunnelling between branches, on forces from r²SCAN+U", "program": "The DFT code, phono3py 4.13 and FourPhonon 1.3, with our own scripts for the force constants", "known_error": "Our test against measurement left out runs that failed such a check."}, "notes": ["The crystal is taken as perfectly ordered, and any mixing of its elements on one kind of site, as in a solid solution, would usually lower the conductivity, and greatly if their masses differ widely.", "The forces are those of the ferromagnetic state that was calculated, at 0 K. Heat that the spins carry is left out, and so is their scattering of phonons. That scattering would lower the lattice's part, above all where the spins are disordered. In our test at 300 K, MnF₂, MnO and MnTe, and NiO and Fe₂O₃ with a U, came out at 0.7 to 1.4 times their measured conductivities, but Cr₂O₃ at 3.4 times.", "An element's sites are numbered in the order in which the structure lists them.", "Wavevectors q are in the reciprocal axes of the conventional cell.", "The remaining notes are on the crystal's structure and ground state.", "In our tests on oxides, the gap in r²SCAN with a U missed measured ones by 0.5 eV on average, and was about as often too wide as too narrow.", "r²SCAN+U can choose the wrong magnetic order, or give one to a crystal that really has none.", "With a U, an order of the d orbitals can distort a crystal far more than it really does."], "caution": "Some of these results are doubtful; see the notes after them.", "values": {"conductivity_W_per_m_K": null}, "structure": {"cell": {"a": 5.761, "b": 6.696, "c": 6.713, "alpha": 83.94, "beta": 74.88, "gamma": 74.65}, "sites": [["Co", "1a", 0, 0, 0], ["V", "1a", 0.0046, 0.8864, 0.5236], ["V", "1a", 0.4861, 0.2945, 0.301], ["V", "1a", 0.4972, 0.1735, 0.8275], ["V", "1a", 0.5096, 0.7012, 0.7016], ["V", "1a", 0.9885, 0.4756, 0.1194], ["O", "1a", 0.0149, 0.0087, 0.2964], ["O", "1a", 0.1165, 0.2787, 0.9525], ["O", "1a", 0.187, 0.4415, 0.2877], ["O", "1a", 0.3048, 0.7456, 0.5363], ["O", "1a", 0.3932, 0.8936, 0.875], ["O", "1a", 0.4733, 0.182, 0.5352], ["O", "1a", 0.5223, 0.4655, 0.8118], ["O", "1a", 0.6001, 0.1234, 0.1072], ["O", "1a", 0.6888, 0.4606, 0.2585], ["O", "1a", 0.8085, 0.7161, 0.5571], ["O", "1a", 0.8801, 0.0504, 0.7229], ["O", "1a", 0.9741, 0.7047, 0.0002]], "relaxed_in": "r²SCAN+U (U = 2.3 eV on Co and 1 eV on V)", "starting_structure": "a calculated one from the Alexandria database"}, "ground_state": {"method": "r²SCAN+U", "program": "dft", "energy_above_hull_meV_per_atom": 43, "magnetic_order": "ferromagnetic"}, "notes_on_the_results": {"notes": ["Those differ slightly, which adds to the error of any difference between the runs, and can by itself fail a check.", "The conductivity isn't settled, since the fitted force constants miss the cubic forces by 30.5%, where the limit is 25%. That is a failure of the fit, which in a magnet or a metal can come of the electrons changing their state as the atoms move.", "The solution itself came to 2.26 W/(m K), as a mean over directions. That and the figures below may be far off, and count as no values. The force constants were fitted to the forces in 294 randomly displaced supercells, with Born charges found by perturbation theory with PBEsol+U, on the crystal as relaxed in that, with a U of 3.32 eV on Co and 2.4 eV on V.", "By direction, the solution came to 3.02 W/(m K) along a, 1.86 along b and 2.02 along c, and its principal values are 1.75, 2.00 and 3.03. The lowest lies 34° from b.", "The heat capacity is 2.30 MJ/(m³ K). In displacements as large as classical thermal motion's, the cubic forces are 18% of the harmonic ones. The strongest bonds set that figure, which says little of a loosely held atom. Over all the modes, most of which carry little heat, the phonons' widths are on average 3.6% of their frequencies. Four-phonon collisions make 24% of the scattering of those that carry the heat.", "Half of the heat is carried by phonons below 55 cm⁻¹, and nine tenths below 232, in a spectrum that reaches 961 and whose widest gap runs from 408 to 480. Half is carried by free paths of over 7.8 nm, in modes that hold 1.0% of the heat capacity. Half is carried by phonons that are faster than 2.7 km/s, and half by those that live longer than 2.8 ps. These medians follow whichever modes still carry the heat, so more scattering can raise them.", "By frequency, in steps of 50 cm⁻¹ from zero, the shares of the heat are 43, 27, 10, 7, 3, 2, 1, 0, 0 and 0%, with 5% above 500. By branch, counted from the lowest at each wavevector, the first 6 carry 21, 26, 16, 4, 4 and 3%, and the other 48 together 26%.", "These are the 8 modes with the largest shares of the heat on this mesh of 441 wavevectors, each with its number of equivalent wavevectors, its frequency, speed and lifetime, and their joint share: branch 2 at q = (1/9, 0, 0), ×2, 23 cm⁻¹, 3.3 km/s, 43 ps, 3.6%; branch 1 at q = (0, 1/7, 0), ×2, 18 cm⁻¹, 3.3 km/s, 29 ps, 2.7%; branch 2 at q = (0, 0, 1/7), ×2, 23 cm⁻¹, 3.1 km/s, 30 ps, 2.6%; branch 1 at q = (1/9, 0, 0), ×2, 19 cm⁻¹, 3.1 km/s, 31 ps, 2.3%; branch 3 at q = (0, 0, 1/7), ×2, 41 cm⁻¹, 5.0 km/s, 10 ps, 2.3%; branch 3 at q = (0, 1/7, 0), ×2, 42 cm⁻¹, 5.1 km/s, 8.7 ps, 1.9%; branch 3 at q = (1/9, 0, 1/7), ×2, 51 cm⁻¹, 5.3 km/s, 7.8 ps, 1.8%; branch 1 at q = (0, 0, 1/7), ×2, 21 cm⁻¹, 3.0 km/s, 23 ps, 1.7%. The modes nearest Γ also stand for the longer waves that the mesh misses, so their shares, and those of the lowest frequencies, depend on the mesh. The four-phonon rates are sampled at random, so the lifetime and share of a mode that is scattered mostly that way can be far off.", "It would be 29% higher without four-phonon scattering, the same with one isotope of each element, and the same by relaxation times, which treat every collision as resisting the flow. Tunnelling between modes gives 25% of it, or 0.56 W/(m K), which is left out of the shares of the heat above. Our own correction for the longest sound waves, which phono3py's mesh samples poorly, gives 11% of the conductivity. In grains of 100 nm, whose walls scatter every phonon, it is 1.94 W/(m K), or 86% as much. That includes 0.56 W/(m K) of tunnelling, which was calculated again with the walls' scattering added to the modes' widths. Of the heat in those grains, tunnelling aside, half is carried below 70 cm⁻¹ and nine tenths below 270, and the lowest three branches carry 56%. With tunnelling, the conductivity within such a grain is 2.62 W/(m K) along a, 1.63 along b and 1.71 along c. Tunnelling isn't calculated again for the mean values without four-phonon scattering and with one isotope of each element, but is held at 0.56 W/(m K).", "By the fitted force constants, the lowest optical mode at Γ is 73 cm⁻¹, with 62% of its kinetic energy on O (14% on O3 and 11% on O10) and 32% on V; and the lowest mode of the waves that double the cell, at q = (1/2, 1/2, 0), is 5 cm⁻¹, with 52% of its kinetic energy on O, 38% on V and 11% on Co. Under 40 cm⁻¹ the fit can be off by tens of cm⁻¹, and can hide a weak instability. A mode can be low because its atoms are heavy, so these shares needn't show which atom is held most loosely.", "A separate calculation of its harmonic spectrum, by frozen waves, found no imaginary mode at its own wavevectors.", "The remaining notes are on the crystal's structure and ground state.", "The crystal's structure is within 0.1 Å of space group C2.", "The crystal's relaxation began in space group C2 with 18 atoms in the primitive cell, and didn't keep that symmetry."]}, "run_times": {"this_property": ["Drawing of randomly displaced supercells: 5 s on 4 vCPUs (AMD EPYC).", "r²SCAN+U single point, 298 runs (spin-polarised): from 55 s (54 atoms, 30 k-points) to 39 min (90 atoms, 20 k-points) on 16 vCPUs, summing to 22 h.", "r²SCAN+U single point (72 atoms, 3×3×3 k-mesh, spin-polarised): 18 min on 16 vCPUs (AMD EPYC).", "r²SCAN+U single point (90 atoms, 24 k-points, spin-polarised): 65 min on 32 vCPUs (Intel Xeon).", "r²SCAN+U single point, with its SCF unconverged (90 atoms, 24 k-points, spin-polarised): 39 min on 16 vCPUs (AMD EPYC).", "PBEsol+U single point, 8 runs (18 atoms, 36 k-points, spin-polarised): from 10 s (light settings) to 28 s on 4 vCPUs (AMD EPYC), summing to 2.3 min.", "PBEsol+U single point (18 atoms, 256 k-points, spin-polarised): 31 s on 16 vCPUs (AMD EPYC).", "PBEsol+U search for the lowest filling of the orbitals, 2 runs (18 atoms, 12 k-points, spin-polarised, light settings): 12 s to 2.1 min each on 4 vCPUs (AMD EPYC).", "PBEsol+U relaxation, 2 runs (18 atoms, spin-polarised): 27 s (175 k-points, 2 steps) and 78 s (80 k-points, 8 steps) on 16 vCPUs.", "PBEsol+U single point with band energies, 2 runs (18 atoms, 175 k-points, spin-polarised): 21 s (bands at 37 k-points) and 41 s (bands at 296 k-points) on 16 vCPUs (AMD EPYC).", "PBEsol+U DFPT permittivity and Born charges with their ground state (18 atoms, 175 k-points, 640-point k-mesh for the field's response in a reduced basis, spin-polarised): 13 min on 32 vCPUs (AMD EPYC).", "phono3py and FourPhonon, phonon Boltzmann transport with three-phonon scattering and randomly sampled four-phonon processes, after a fit of force constants to given forces (18 atoms, 441 three-phonon q-points): 44 min on 32 vCPUs (AMD EPYC).", "Together these used 441 vCPU-hours."]}}